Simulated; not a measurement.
{"formula": "CaPdTeO6", "space_group": "P-31c", "property": "surface energy and band edges", "of": {"face": "(1 0 -1 0)", "termination": "Pd (out of PdTe), with half a plane of O at 0.16 Å, half a plane of O at 1.37 Å, Te (out of PdTe) at 1.49 Å and Ca2O4 at 2.98 Å beneath it as cut"}, "method": {"name": "r²SCAN on a slab, with HSE06 for the band edges that are marked so", "program": "dft", "known_error": "In our tests on ten faces, ionisation energies were on average 0.4 eV off in HSE06 and 0.8 in r²SCAN, and up to 1.1 and 1.7 too low (MgO), and seven faces' affinities 0.3 and 0.4 eV off on average, and up to 0.9 and 1.2; the surface energy is untested."}, "notes": ["The band edges given are the crystal's own.", "The surface stress is rough: in our test on one face of a metal, it went from 0.8 to 1.9 N/m with the mesh and the thickness.", "The cut isn't flat, but goes round some atoms.", "The cut breaks 7.7 Ca–O (2.37 Å) and 7.7 Pd–O (2.00 Å) bonds per nm², for the two new faces together.", "The slab is bare and stoichiometric. A learned potential (PET-OMat) chose its cut and starting positions, from which r²SCAN relaxed it, with its middle held. A reconstruction may have been missed.", "The values leave out spin–orbit coupling.", "The remaining notes are on the crystal's structure and ground state.", "In our tests on compounds of Rh, Ir, Pd, Pt or Au with oxygen or a halogen, the gap in r²SCAN was typically 30 to 50% narrower than HSE06's, which may itself be too wide."], "caution": "Some of these results are doubtful; see the notes after them.", "structure": {"cell": {"a": 5.162, "c": 10.092}, "sites": [["Ca", "2b", 0, 0, 0], ["Pd", "2c", "1/3", "2/3", 0.25], ["Te", "2d", "2/3", "1/3", 0.25], ["O", "12i", 0.0092, 0.3695, 0.6432]], "relaxed_in": "r²SCAN", "starting_structure": "a calculated one from the Alexandria database", "slab": {"atoms": 90, "thickness_A": 22.4, "surface_cell": {"a": 5.16, "b": 10.09, "gamma": 90.0}}}, "values": {"surface_energy_J_per_m2": 1.52, "ionisation_energy_eV": 6.66, "electron_affinity_eV": 4.42, "ionisation_energy_hse06_eV": 7.04, "electron_affinity_hse06_eV": 3.44, "work_function_eV": 6.33, "gap_at_face_eV": 0.0, "tensile_surface_stress_averaged_over_directions_N_per_m": -0.5, "outer_atoms_move_out_from_slab_middle_A": {"Pd": -0.2}}, "ground_state": {"method": "r²SCAN", "program": "dft", "energy_above_hull_meV_per_atom": 0, "magnetic_order": "none"}, "notes_on_the_results": {"notes": ["The face has states of its own at the Fermi level. Moments or a larger reconstruction could open a gap and lower the energy.", "HSE06 was run on a mesh that is coarse for a slab with no gap, so its band edges are less sure.", "HSE06 changes the step in potential across the face by 0.6 eV, far more than usual, so its band edges are less sure."]}, "run_times": {"this_property": ["The learned potential PET-OMat, first guess at the structure, which DFT may not use (18 atoms): 10 s on 4 vCPUs (Intel Xeon).", "The learned potential PET-OMat, screening and relaxations of candidate slabs, 3 runs (at most 128 atoms): from 1.8 min (1 face) to 13 min (13 faces) on 16 vCPUs (AMD EPYC), summing to 17 min.", "r²SCAN relaxation in a fixed cell, 7 runs (cell with vacuum): from 29 s (54 atoms, 8 k-points, 5 steps) to 99 s (90 atoms, 28 k-points, 5 steps) on 16 vCPUs, summing to 7.3 min.", "r²SCAN single point, 2 runs (72 atoms, cell with vacuum): 4 s (12 k-points) and 4 s (18 k-points) on one H100 GPU.", "r²SCAN single point, 2 runs: 26 s (36 atoms, 36 k-points) and 31 s (18 atoms, 198 k-points) on 4 vCPUs.", "r²SCAN single point, 8 runs: from 14 s (54 atoms, 8 k-points, cell with vacuum) to 2.7 min (90 atoms, 66 k-points, cell with vacuum) on 16 vCPUs (AMD EPYC), summing to 8.5 min.", "r²SCAN single point with band energies, 3 runs (cell with vacuum): from 1.8 min (108 atoms, 12 k-points, bands at 29 k-points) to 3.4 min (90 atoms, 66 k-points, bands at 22 k-points) on 16 vCPUs (AMD EPYC), summing to 7.7 min.", "r²SCAN single point with band energies, 2 runs (18 atoms, bands at 1 k-point): 6 s (32 k-points) and 7 s (48 k-points) on 4 vCPUs (AMD EPYC).", "HSE06 single point with band energies (18 atoms, 48 k-points, bands at 3 k-points): 27 s on 16 vCPUs (AMD EPYC).", "HSE06 single point, 3 runs (cell with vacuum): from 2.3 min (54 atoms, 8 k-points) to 5.4 min (72 atoms, 8 k-points) on 16 vCPUs (AMD EPYC), summing to 10 min.", "Together these used 14 vCPU-hours and 8 s of an H100.", "These runs were for 3 cuts of its faces together."]}}